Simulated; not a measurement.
{"film": "NiAl", "face": "NiAl(100)", "precursor": "Ni(iPr-dad)2", "co_reactants": ["Al(C2H5)3"], "abbreviations": {"iPr-dad": "1,4-diisopropyl-1,4-diazabutadiene, C8H16N2"}, "about": "A calculated cycle of thermal atomic layer deposition (ALD), in growth on one face of the film itself, so it says nothing of nucleation on another material. Its values are calculated, and use a measurement only where they say so. The precursor and the process may never have been tried, and volatility wasn't calculated. * marks an adsorbed species, (g) a gas and (s) a solid. Formulas show which atoms are joined, and no multiple bonds.", "caveat": "In rev-vdW-DF2's tests of this slab with Cl, CO and an adatom, a finer k-mesh than the energies' moved an energy of adsorption by up to 0.02 eV (1.4%), a wider cell (where the site was the same) by 0.007 eV (0.4%), and more held layers by 0.03 eV (1.9%), where the percentages are of those energies' mean size.", "series": ["Thermal ALD on NiAl(100) with Al(C2H5)3, in which the metal's precursor changes", "Thermal ALD on NiAl(100) from Ni(iPr-dad)2, in which the co-reactant changes", "Thermal ALD from Ni(iPr-dad)2 and Al(C2H5)3, in which the film or its face changes"], "conditions": "Ni(iPr-dad)2 at 10 Pa for 2 s, then Al(C2H5)3 at 100 Pa for 10 s, each followed by 5 s in vacuum. Single Al(C2H5)3 units are in equilibrium with larger molecules, which are taken to land as such units with no barrier.", "method": {"slab": "The slab was cut from the crystal at rev-vdW-DF2's lattice (a = 2.881 Å), and is 8.6 Å thick, with its lowest 57% of atoms held and Al outermost. In rev-vdW-DF2 its surface energy is 26% above that of the lowest face that was tried, (110), at chemical potentials midway between those of the film's equilibria with its two neighbouring solids.", "dft": "Plane-wave PAW DFT in our DFT code. Each adsorbed fragment and each step was calculated alone on a slab about 11 to 14 Å wide. Learned potentials proposed poses and paths, and rev-vdW-DF2 gave the structures and the adsorbates' harmonic vibrations. r²SCAN+rVV10, optB88-vdW and RPBE are single points on those. optB88-vdW is close kin to rev-vdW-DF2, so their agreement shows little. RPBE has no dispersion, and can leave a molecule unbound on those structures, which acts as a false barrier to its landing, so its kinetics means little for bulky precursors.", "network": "The steps were listed by rule: the loss of each ligand, the scissions of small fragments, chosen transfers of H and of ligands, and the ways to volatile products. A step outside that list may be faster. A metal complex or silane that any of our cycles doses is taken only in the pose in which it lands, even where a step makes it on the face. Some have a form that is lower by 0.2 to about 2 eV, so such a step can be far too slow. A larger ligand breaks down only by the one or two routes that a rough search with the learned potential PET-MAD found easiest, and takes H in one order. That choice matters: for one Ru precursor, adding other cycles' carbon fragments cut the growth 7 to 600 times, and the precursor's own deposition thousands of times. The co-reactant by itself runs on all this cycle's steps, which depend on the precursor's ligands, so its own deposit, and whether growth counts as self-limited, can differ greatly between cycles on one face.", "rates": "Harmonic transition-state theory, on the adsorbates' own modes less a saddle's lowest, with those under 50 cm⁻¹ raised to that, and ideal gases with their full entropy. There's no tunnelling, and equivalent paths count once. Diffusion and a molecule's landing in its adsorbed state are assumed to have no barrier. An atom joins or leaves a solid, with no barrier, as a bare adatom. On a flat face a lone one usually lies well above the solid, so the last ligand may leave more easily at a real step or island. A metal atom can also do so with one of the face's O, as at a kink, and in a further run with one halogen. Either can give etching, which may or may not be real. Where DFT's layers of a compound film's own elements, or of Al or Zn, gather into islands, atoms also pass straight between those and the solids, which can speed etching as well as growth, though a step's values are a lone adatom's. Other atoms first have to leave theirs.", "simulation": "Our own mean-field rate equations, with 15 sites a nm² and nothing fitted to measurements, ran from the clean face for up to 100 cycles. Residues can go on building up for thousands, so even a growth that isn't marked as still changing may later fall, or stop. By-products never return, one with a metal, Si or B but no C or H leaves no faster than its vapour pressure in that functional allows (where it isn't also a reactant, and the calculated solids and 100 Pa of O2 can make it up; RPBE's is often many powers of ten above the others', and can give false etching), and the face keeps its structure. In a cycle, residues stay on top and block the face, and a solid that their chemical potentials favour is only noted. The precursor was also run by itself, on the steps that all its cycles on this face share, and once more with its metal's carbides, nitrides, oxides and phosphides free to grow and one atomic layer of the film within reach. Any carbon of its own can also become graphite, with no barrier, in a third such run, and in no other. In those three its own O, and its N except on a nitride, are crowded as its other fragments are. No other solid has a surface of its own, so the model can miss the growth of an oxide that ends a real window. The cycles ended sooner only where they repeated exactly, or were very slow to integrate. Any others are marked as still changing if their deposit varied by over 5% plus 0.005 atoms a nm² in the last 30, unless they swing. A swing's mean can depend on the time steps. The metal and each calculated compound of the film's two elements can grow, with no barrier to nucleation or to mixing, though a bare metal atom reaches a compound only through its pure solid, and one atomic layer of the earlier film can react in each cycle, or in the whole of a reactant's run by itself. Many windows rest on that depth. Bare foreign adatoms that are under 1e-20 a site name no solid, unless the face also holds islands of them, or bare carbon chains.", "crowding": "A fragment's binding weakens as in DFT's layers of it, or of one with the same two or more atoms other than H, and steeply beyond the densest, which a small cell can make too sharp for a large ligand. Any other, and NH3, is raised by the layer's spreading pressure times its van der Waals footprint, and if it's volatile by at most its binding. Any attraction in DFT's layers is left out, unless single atoms gather into islands. A gas with a calculated vapour pressure counts as volatile above 1e-4 Pa, a sharp switch that can itself start or stop the growth. Only this cycle's own layers lend their curves, so another cycle on this face may crowd the same fragment differently. A molecule that may lie on top of the layer takes almost no room, so one that evaporates slowly can pile up past a layer. A metal complex's saddle is raised as its reactants are, and any other by the mean of its two sides. There are no hydrogen bonds between unlike species, so NH3 and H2O are hindered too much. In 5678 of our rev-vdW-DF2 calculations of a fragment or a saddle in a layer of another, made after this rule was chosen, the mean rise was 0.52 eV, and 0.80 eV by this rule, whose mean error was 0.50 eV (77% of the rises' mean size). 40% of those layers were of O, CO, Cl or F, and 75% on pure metals. A full layer can jam, since a step's products need their whole size in it, which can give a false lack of growth. Growth can be very sensitive to those sizes: making one residue 7% smaller cut one cycle's a hundredfold, and giving fragments that differ only in H their own sizes, in place of one, moved some onsets by over 200 K, in several functionals alike. The model also assumes that H crowds only H, that bare metal atoms crowd only each other, that a co-reactant's own O, N, halogen, Si, B, Al or Zn species crowd only each other (but for O beside a halide or oxide precursor), and that all the rest crowd each other. In DFT's layers those groups do crowd each other. The assumption stands in for a real layer's defects and for reactions on top of it, so the groups' amounts can add up to more than a real face holds. One further run has a single group. Where a layer was calculated in two cells, and its lone fragment binds more strongly in the wider one than in the narrower, that gain is left out, as is any smaller repulsion."}, "checks_against_measurements": ["This model missed our pass mark against published processes (70% of each outcome right, and temperatures within 50 K, better than guessing their median and 75% in order). So did an earlier version, whose cases guided its changes. It ran at its own doses, on flat faces, and is fitted to no case, but wasn't built blind to any. Growth counted, self-limited or not, at any temperature that the paper tried, unless one foreign solid stayed favoured. The figures are rev-vdW-DF2's. Its new cases are too few for a pass. Of 6 processes that grew the metal, it grew it in 3, but all of those are just old cases with one more dose. In 6 that grew an oxide or a nitride, it grew no metal, but nothing else either. For 7 precursors, its temperatures of decomposition were a mean 219 K from the published ones (42% of the absolute temperature; +162 K with its sign), or 120 K (23%; +40 K) if their carbon can become graphite, against 85 K for guessing their median. Many of the published ones are only upper bounds, and one is disputed. On the old cases, which are no test of the changes, it grew the metal in 19 of the 24 that did (RPBE in 4, and rev-vdW-DF2 in 2 if every adsorbate crowds every other), and wrongly in 3 of the 11 that didn't. It was off by 78 K (16%; +58 K) in 18 lowest reported temperatures of growth, against 47 K for guessing, and by 267 K (50%; +255 K) in 8 of decomposition, or 126 K (24%; +37 K) with graphite, against 86 K. Temperatures outside 50 to 650 °C count as those ends, and without graphite 9 of the 15 precursors didn't decompose below 650 °C. Most of the processes that grew the metal burn the ligands of Ru, Rh or Ir, and none confirms the model's growth from a chloride, or of a silicide or an aluminide.", "The model also missed our pass mark on published processes for Co, Cu, Ni, Pt, W and four nitrides, with no silicide or aluminide among them. They were listed beforehand, but the model was then changed after runs on closely related cycles, and a few weren't calculated. In rev-vdW-DF2 it grew the metal in 13 of 15 that did (7 if every adsorbate crowds every other, and 4 in RPBE), though two of those were only a Cu precursor's own decomposition. The count stayed at 13 until more of nitrogen's steps were added, which made it 14, but that came after these results had been seen, so the gain is no test. It grew the metal in just 2 of 12 more that had been set aside as poorer tests. It grew a conducting nitride in 2 of 10 that did, and only from 450 °C. Of 28 that gave an oxide, another nitride or nothing, it wrongly grew the conductor in 11 (4 with that crowding), and nothing in 14. With O₂ or O₃ as the only co-reactant, all 12 processes of Co, Cu, Ni and W really gave oxides, but it gave the metal in 7. It was off by a mean 122 K (23% of the absolute temperature; +89 K with its sign) in 11 lowest reported temperatures of growth, most of all on the nitrides, against 79 K for guessing their median. In 11 temperatures of decomposition, many only bounds and none on Cu or Ni, it was off by 264 K (51%; +264 K), or 135 K (26%; +84 K) with graphite, against 66 K. Those figures count as 650 °C the 2 that didn't grow below that, and the 7 that didn't decompose (1 with graphite).", "Against the tabulated enthalpies of 26 whole reactions of 12 precursors (halides, carbonyls and RuO₄), for each molecule of precursor, the mean absolute error was 1.57 eV (47% of the mean size) in rev-vdW-DF2, 1.59 (47%) in r²SCAN+rVV10, 1.94 (57%) in optB88-vdW and 1.76 (52%) in RPBE. Every one was too far uphill in every method, so the methods' spread doesn't show this error. VASP repeated three of them in all but RPBE, and was a further 0.05 to 0.36 eV uphill (2% to 13% of the error). In rev-vdW-DF2, 93 differences between them of over 0.3 eV (5.1 on average) were 15% off, and 95% had the right sign. So rev-vdW-DF2 missed our pass mark (0.5 eV and 15%). For 3 that burn two precursors' ligands, the mean absolute error was 5.53 eV (8.9% of the mean size) in rev-vdW-DF2, 4.46 (7.1%) in r²SCAN+rVV10, 5.67 (9.1%) in optB88-vdW and 4.88 (7.8%) in RPBE. So rev-vdW-DF2 missed our pass mark (the same).", "Against 15 barriers of small molecules on Ru, Rh, Ir and NiAl, derived from measurements (three are those of functionals that match molecular beams, one of them RPBE), the mean absolute error was 0.41 eV (46% of the mean size) in rev-vdW-DF2, 0.50 (55%) in r²SCAN+rVV10, 0.35 (39%) in optB88-vdW and 0.16 (18%) in RPBE. On average rev-vdW-DF2 put the 7 from the gas 0.56 eV (77%) too low, the 5 splittings on the surface 0.29 eV (31%) too low and the 3 recombinations 0.28 eV (22%) too high. In rev-vdW-DF2, 29 differences between them of over 0.2 eV (0.87 on average) were 58% off, and 86% had the right sign. So rev-vdW-DF2 missed our pass mark (0.2 eV and 25%, with differences under 50% off and 85% right in sign). RPBE met it. Trends between faces are barely tested. No measured case had a halogen, a precursor or a large ligand, or was on Mo or a silicide.", "Against 9 binding energies of H, O and small molecules on Ru, Rh and Ir, derived from measurements, the mean absolute error was 0.33 eV (29% of the mean size) in rev-vdW-DF2, 0.49 (43%) in r²SCAN+rVV10, 0.33 (29%) in optB88-vdW and 0.29 (25%) in RPBE. In rev-vdW-DF2, all of them were too strong. RPBE's error is mostly that of NH₃ and two alkanes, which it binds too weakly or not at all. In rev-vdW-DF2, 7 differences between them of over 0.2 eV (0.61 on average) were 25% off, and 100% had the right sign. So rev-vdW-DF2 missed our pass mark (0.2 eV and 25%, with differences under 50% off and 85% right in sign). Trends between faces are barely tested. No measured case had a halogen, a precursor or a large ligand, or was on Mo or a compound."], "this_network": {"fragments": 80, "steps": {"with a saddle": 107, "with no saddle on their lowest proposed path": 1, "with an estimated top": 2}, "layers": 15}, "how_steps_are_given": "Each functional's list is the reaction energy and the barrier (electronic, in eV), and log10 of the rate constant per second at 200, 300 and 400 °C. All are for the bare face, and count from reactants that lie apart, so crowding changes them. A rate is the constant times each reactant's coverage, and a landing's is for one site at its dose's pressure. The bonds and the prefactor are rev-vdW-DF2's, and the prefactor goes with the electronic barrier at 300 °C. The lists of fastest steps rank only scissions, chosen transfers and desorption, and not additions or most other reverse steps, which may be faster.", "cycle": {"simulation": "rev-vdW-DF2's at 400 °C", "outcome": "the cycles deposit an excess of the co-reactant's metal, with solid AlN favoured; the co-reactant by itself, from the clean face, goes on depositing its own metal", "route": "A closed route for one unit of film, which doesn't run at any useful rate. It's pieced together from the commonest steps in any of that simulation's cycles, with a preference for taking up a co-reactant and for ordinary by-products.", "net": {"reaction": "Ni(iPr-dad)2(g) + Al(C2H5)3(g) → NiAl(s) + 2 iPr-dad(g) + 3/2 C2H4(g) + 3/2 C2H6(g)", "electronic energy, and free energy at 200, 300 and 400 °C with each gas at 1 bar, in eV": {"rev-vdW-DF2": [-0.29, -2.65, -3.11, -3.56], "r²SCAN+rVV10": [-0.17, -2.53, -2.99, -3.44], "optB88-vdW": [-0.01, -2.37, -2.83, -3.28], "RPBE": [-1.66, -4.02, -4.48, -4.93]}, "agreement": "The functionals agree on the sign at 300 °C, where they differ by up to 1.65 eV, or 49% of its mean size.", "by_other_methods": {"about": "Enthalpy at 298 K, partly from measurement. The gases and the solid's free atoms are in each method, in Gaussians, with rev-vdW-DF2's vibrations. The atoms condense by their elements' measured enthalpies of sublimation (CRC Handbook, 2000), and a compound forms from its elements in rev-vdW-DF2. It has no spin–orbit coupling, whose lowering of a heavy atom would put deposition further downhill. No rate or simulation uses it. Against the tabulated enthalpies of 12 reductions of gaseous halides and oxides by H₂, the mean absolute error was 0.46 eV (20% of the mean size) in ωB97M-V, 0.55 (23%) in ωB97M(2) and 0.35 (15%) in CCSD(T). So ωB97M-V missed our pass mark (0.5 eV and 15%). On the 26 reactions by which the slabs' methods were checked, the mean absolute error was 0.72 eV (21% of the mean size) in ωB97M-V, 0.85 (25%) in ωB97M(2) and 0.32 (9.4%) in CCSD(T). On the 3 that burn ligands, the mean absolute error was 1.68 eV (2.7% of the mean size) in ωB97M-V, 1.68 (2.7%) in ωB97M(2) and 0.32 (2.1%) in CCSD(T) (on the 1 that gave a value). No scored case had Rh or Ir. The double hybrid ωB97M(2) can break down on Ni and Co complexes: it gives 4.0 eV for Ni(CO)4 → Ni + 4 CO, over twice CCSD(T)'s 1.9. No scored case had Co.", "enthalpy_at_25_°C_eV": {"ωB97M-V": -0.87, "ωB97M(2)": -0.51}}}, "doses": [{"dose": "Ni(iPr-dad)2", "sum": "Ni(iPr-dad)2(g) + Al* → NiAl(s) + 2 iPr-dad(g)", "steps": [{"step": "Ni(iPr-dad)2(g) → Ni(iPr-dad)2*", "rev-vdW-DF2": [-2.64, 0.0, 3.6, 3.6, 3.6], "r²SCAN+rVV10": [-3.55, 0.0, 3.6, 3.6, 3.6], "optB88-vdW": [-2.91, 0.0, 3.6, 3.6, 3.6], "RPBE": [0.0, 0.0, -3.8, -3.8, -3.7]}, {"step": "Ni(iPr-dad)2* → Ni(iPr-dad)* + iPr-dad*", "note": "Its top isn't a converged saddle, but is held where a learned potential's was. In DFT further bonds parted beyond its top.", "rev-vdW-DF2": [-4.69, 0.09, 11.7, 11.9, 12.0], "r²SCAN+rVV10": [-4.19, 0.21, 10.5, 10.8, 11.1], "optB88-vdW": [-4.62, 0.11, 11.5, 11.7, 11.9], "RPBE": [-4.47, 0.17, 10.9, 11.2, 11.4], "log10_prefactor": 12.7}, {"step": "Ni(iPr-dad)* → Ni* + iPr-dad*", "rev-vdW-DF2": [-0.37, 5.1, 6.3, 7.3], "r²SCAN+rVV10": [-0.23, 0.88, 3.8, 5.3, 6.4], "optB88-vdW": [-0.47, 0.71, 5.7, 6.9, 7.7], "RPBE": [-0.38, 0.84, 4.3, 5.7, 6.7], "bonds_at_the_saddle": "Ni–C 2.92 Å", "log10_prefactor": 13.1}, {"step": "iPr-dad* → iPr-dad(g)", "times": "2", "rev-vdW-DF2": [4.16, 4.16, -24.2, -16.5, -11.1], "r²SCAN+rVV10": [4.47, 4.47, -27.5, -19.2, -13.4], "optB88-vdW": [4.34, 4.34, -26.1, -18.0, -12.4], "RPBE": [2.08, 2.08, -2.1, 1.8, 4.4], "log10_prefactor": 20.1}, {"step": "Ni* → Ni(s)", "reaction_energy_eV": {"rev-vdW-DF2": 0.21, "r²SCAN+rVV10": -0.05, "optB88-vdW": 0.28, "RPBE": 0.38}}, {"step": "Ni(s) + Al* → NiAl(s)", "reaction_energy_eV": {"rev-vdW-DF2": -0.79, "r²SCAN+rVV10": -0.84, "optB88-vdW": -0.71, "RPBE": -0.78}}]}, {"dose": "Al(C2H5)3", "sum": "Al(C2H5)3(g) → Al* + 3/2 C2H4(g) + 3/2 C2H6(g)", "steps": [{"step": "Al(C2H5)3(g) → Al(C2H5)3*", "rev-vdW-DF2": [-1.5, 0.0, 4.9, 4.8, 4.8], "r²SCAN+rVV10": [-1.7, 0.0, 4.9, 4.8, 4.8], "optB88-vdW": [-1.53, 0.0, 4.9, 4.8, 4.8], "RPBE": [-0.19, 0.0, 0.9, 0.8, 0.7]}, {"step": "Al(C2H5)3* → Al(C2H5)2* + C2H5*", "note": "Its lowest proposed path had no saddle. Any further barrier is the height of a pose on that path over the lowest one. In DFT further bonds parted beyond its top.", "rev-vdW-DF2": [-1.06, 0.0, 13.0, 13.1, 13.1], "r²SCAN+rVV10": [-1.05, 0.0, 13.0, 13.1, 13.1], "optB88-vdW": [-1.06, 0.0, 13.0, 13.1, 13.1], "RPBE": [-1.25, 0.0, 13.0, 13.1, 13.1], "log10_prefactor": 13.1}, {"step": "Al(C2H5)2* → Al(C2H5)* + C2H5*", "rev-vdW-DF2": [-0.82, 0.1, 11.3, 11.5, 11.6], "r²SCAN+rVV10": [-0.79, 0.21, 10.2, 10.6, 10.8], "optB88-vdW": [-0.87, 0.07, 11.6, 11.8, 11.9], "RPBE": [-1.02, 0.09, 11.5, 11.6, 11.7], "bonds_at_the_saddle": "Al–C 2.99 Å", "log10_prefactor": 12.4}, {"step": "Al(C2H5)* → Al* + C2H5*", "rev-vdW-DF2": [-0.29, 0.66, 5.3, 6.5, 7.3], "r²SCAN+rVV10": [-0.33, 0.71, 4.9, 6.1, 7.0], "optB88-vdW": [-0.28, 0.71, 4.9, 6.1, 7.0], "RPBE": [0.02, 1.06, 1.1, 3.0, 4.3], "bonds_at_the_saddle": "Al–C 2.70 Å", "log10_prefactor": 12.4}, {"step": "C2H5* → C2H4* + H*", "times": "3/2", "rev-vdW-DF2": [-0.39, 1.01, 2.9, 4.5, 5.6], "r²SCAN+rVV10": [-0.39, 1.05, 2.6, 4.2, 5.3], "optB88-vdW": [-0.44, 1.07, 2.3, 4.0, 5.1], "RPBE": [-0.24, 1.19, 1.1, 3.0, 4.3], "bonds_at_the_saddle": "C–H 1.57 Å", "log10_prefactor": 13.4}, {"step": "C2H5* + H* → C2H6*", "times": "3/2", "rev-vdW-DF2": [0.63, 1.5, -3.1, -0.3, 1.6], "r²SCAN+rVV10": [0.7, 1.6, -4.1, -1.2, 0.9], "optB88-vdW": [0.69, 1.62, -4.3, -1.3, 0.8], "RPBE": [0.33, 1.51, -3.1, -0.4, 1.6], "bonds_at_the_saddle": "C–H 1.48 Å", "log10_prefactor": 12.9}, {"step": "C2H4* → C2H4(g)", "times": "3/2", "rev-vdW-DF2": [1.8, 1.8, -2.3, 0.9, 3.2], "r²SCAN+rVV10": [1.92, 1.92, -3.7, -0.2, 2.2], "optB88-vdW": [1.85, 1.85, -2.9, 0.5, 2.8], "RPBE": [1.25, 1.25, 3.5, 5.8, 7.3], "log10_prefactor": 16.7}, {"step": "C2H6* → C2H6(g)", "times": "3/2", "rev-vdW-DF2": [0.18, 0.18, 11.9, 12.0, 12.1], "r²SCAN+rVV10": [0.18, 0.18, 11.9, 12.1, 12.1], "optB88-vdW": [0.23, 0.23, 11.4, 11.6, 11.8], "RPBE": [-0.08, 0.0, 13.0, 13.1, 13.1], "log10_prefactor": 13.6}]}]}, "competing_reactions": {"fastest_steps_of_each_reactant_and_ligand": {"Ni(iPr-dad)2*": [{"step": "Ni(iPr-dad)2* → Ni(iPr-dad)* + iPr-dad*", "values": "as above"}, {"step": "Ni(iPr-dad)2* → Ni(CH3CH(CH2)NCHCHNCH(CH3)CH3)(iPr-dad)* + H*", "rev-vdW-DF2": [-4.15, 1.15, 2.2, 4.1, 5.4], "r²SCAN+rVV10": [-3.77, 1.23, 1.4, 3.4, 4.8], "optB88-vdW": [-4.16, 1.21, 1.6, 3.5, 4.9], "RPBE": [-3.34, 1.19, 1.9, 3.8, 5.1], "bonds_at_the_saddle": "C–H 1.55 Å", "log10_prefactor": 14.2}, {"step": "Ni(iPr-dad)2* → Ni(iPr-dad)2(g)", "rev-vdW-DF2": [2.64, 2.64, -7.8, -2.8, 0.6], "r²SCAN+rVV10": [3.55, 3.55, -17.4, -10.8, -6.2], "optB88-vdW": [2.91, 2.91, -10.6, -5.2, -1.4], "RPBE": [0.0, 0.0, 13.0, 13.1, 13.1], "log10_prefactor": 20.4}], "Al(C2H5)3*": [{"step": "Al(C2H5)3* → Al(C2H5)2* + C2H5*", "values": "as above"}, {"step": "Al(C2H5)3* → Al(C2H5)3(g)", "rev-vdW-DF2": [1.5, 1.5, 3.0, 5.6, 7.5], "r²SCAN+rVV10": [1.7, 1.7, 0.9, 3.9, 6.0], "optB88-vdW": [1.53, 1.53, 2.7, 5.4, 7.3], "RPBE": [0.19, 0.19, 13.0, 13.1, 13.1], "log10_prefactor": 18.8}], "iPr-dad*": [{"step": "iPr-dad* → CH3CH(CH3)NCHCH* + CH3CH(CH3)N*", "rev-vdW-DF2": [-0.74, 0.64, 7.0, 8.1, 8.9], "r²SCAN+rVV10": [-0.75, 0.64, 7.0, 8.1, 8.9], "optB88-vdW": [-0.82, 0.59, 7.5, 8.6, 9.3], "RPBE": [-1.13, 0.62, 7.2, 8.3, 9.1], "log10_prefactor": 13.8}, {"step": "iPr-dad* → 2 CH3CH(CH3)NCH*", "rev-vdW-DF2": [-0.91, 0.81, 4.9, 6.4, 7.4], "r²SCAN+rVV10": [-0.91, 0.87, 4.2, 5.8, 7.0], "optB88-vdW": [-0.98, 0.78, 5.2, 6.6, 7.6], "RPBE": [-1.03, 0.72, 5.9, 7.2, 8.1], "log10_prefactor": 13.5}, {"step": "iPr-dad* → CH3CH(CH2)NCHCHNCH(CH3)CH3* + H*", "rev-vdW-DF2": [-0.58, 1.31, -0.2, 2.1, 3.7], "r²SCAN+rVV10": [-0.69, 1.3, -0.1, 2.1, 3.7], "optB88-vdW": [-0.6, 1.41, -1.2, 1.2, 3.0], "RPBE": [-0.53, 1.35, -0.6, 1.7, 3.4], "log10_prefactor": 13.6}, {"step": "iPr-dad* → iPr-dad(g)", "values": "as above"}], "C2H5*": [{"step": "C2H5* → C2H4* + H*", "values": "as above"}, {"step": "C2H5* → CH3CH* + H*", "rev-vdW-DF2": [-0.15, 1.28, 0.4, 2.5, 4.0], "r²SCAN+rVV10": [-0.12, 1.34, -0.3, 2.0, 3.5], "optB88-vdW": [-0.2, 1.32, -0.1, 2.1, 3.6], "RPBE": [-0.05, 1.38, -0.7, 1.6, 3.2], "bonds_at_the_saddle": "C–H 1.62 Å", "log10_prefactor": 13.7}, {"step": "C2H5* → CH2* + CH3*", "rev-vdW-DF2": [-0.59, 1.72, -4.5, -1.4, 0.7], "r²SCAN+rVV10": [-0.64, 1.81, -5.5, -2.2, 0.1], "optB88-vdW": [-0.67, 1.72, -4.5, -1.4, 0.7], "RPBE": [-0.54, 1.86, -5.9, -2.6, -0.3], "bonds_at_the_saddle": "C–C 2.16 Å", "log10_prefactor": 13.7}]}, "the_precursor_alone": {"about": "One dose and purge of the precursor on the clean face at 400 °C, in rev-vdW-DF2's simulation.", "gases_given_off_less_taken_up_per_nm2": {"H2(g)": 5.4, "Ni(iPr-dad)2(g)": -0.8, "CH3CCH(g)": 0.08, "CH3CH(CH3)NCH2(g)": 0.062, "C2H2(g)": 0.014, "CH3CH2CH3(g)": 0.0057}, "left_on_each_nm2": {"CH2C(CH2)N*": 1.6, "CHCHN*": 1.5, "CH2CCH*": 1.5, "Ni*": 1.1, "Al*": 0.27, "C*": 0.054}, "one_of_its_routes": "Ni(iPr-dad)2(g) → Ni* + 2 CH2C(CH2)N* + 2 CH2CCH* + 2 CHCHN* + 7 H2(g)", "steps": [{"step": "Ni(iPr-dad)2(g) → Ni(iPr-dad)2*", "values": "as above"}, {"step": "Ni(iPr-dad)2* → Ni(iPr-dad)* + iPr-dad*", "values": "as above"}, {"step": "Ni(iPr-dad)* → Ni* + iPr-dad*", "values": "as above"}, {"step": "iPr-dad* → CH3CH(CH3)NCHCH* + CH3CH(CH3)N*", "times": "2", "values": "as above"}, {"step": "CH3CH(CH3)NCHCH* → CH3C(CH3)NCHCH* + H*", "times": "2", "rev-vdW-DF2": [0.27, 0.87, 4.9, 6.2, 7.1], "r²SCAN+rVV10": [0.31, 0.97, 3.8, 5.3, 6.3], "optB88-vdW": [0.24, 0.88, 4.8, 6.1, 7.0], "RPBE": [0.33, 1.11, 2.4, 4.1, 5.3], "bonds_at_the_saddle": "C–H 1.54 Å", "log10_prefactor": 13.8}, {"step": "CH3C(CH3)NCHCH* → CH3CCH3* + CHCHN*", "times": "2", "rev-vdW-DF2": [-0.75, 0.82, 5.3, 6.6, 7.6], "r²SCAN+rVV10": [-0.83, 0.84, 5.1, 6.5, 7.5], "optB88-vdW": [-0.85, 0.75, 6.1, 7.3, 8.2], "RPBE": [-0.65, 1.02, 3.1, 4.9, 6.1], "bonds_at_the_saddle": "N–C 2.25 Å", "log10_prefactor": 13.9}, {"step": "CH3CH(CH3)N* → CH3C(CH3)N* + H*", "times": "2", "rev-vdW-DF2": [-0.41, 0.17, 12.0, 12.1, 12.2], "r²SCAN+rVV10": [-0.47, 0.13, 12.5, 12.5, 12.5], "optB88-vdW": [-0.42, 0.2, 11.7, 11.9, 12.0], "RPBE": [-0.45, 0.31, 10.5, 10.9, 11.2], "bonds_at_the_saddle": "C–H 1.54 Å", "log10_prefactor": 13.6}, {"step": "CH3C(CH3)N* → CH3C(CH2)N* + H*", "times": "2", "rev-vdW-DF2": [-0.44, 0.91, 3.7, 5.1, 6.1], "r²SCAN+rVV10": [-0.51, 1.0, 2.8, 4.3, 5.4], "optB88-vdW": [-0.49, 0.89, 3.9, 5.2, 6.2], "RPBE": [-0.14, 1.12, 1.5, 3.2, 4.5], "bonds_at_the_saddle": "C–H 1.70 Å", "log10_prefactor": 13.1}, {"step": "CH3C(CH2)N* → CH2C(CH2)N* + H*", "times": "2", "rev-vdW-DF2": [-0.96, 0.88, 4.8, 6.1, 7.1], "r²SCAN+rVV10": [-1.03, 1.01, 3.4, 5.0, 6.1], "optB88-vdW": [-1.01, 0.84, 5.1, 6.4, 7.4], "RPBE": [-0.79, 0.97, 3.8, 5.3, 6.4], "bonds_at_the_saddle": "C–H 1.81 Å", "log10_prefactor": 13.9}, {"step": "CH3CCH3* → CH3CCH2* + H*", "times": "2", "rev-vdW-DF2": [-0.29, 0.96, 4.4, 5.9, 7.0], "r²SCAN+rVV10": [-0.38, 0.97, 4.2, 5.8, 6.9], "optB88-vdW": [-0.32, 0.96, 4.4, 5.9, 7.0], "RPBE": [-0.19, 1.07, 3.2, 5.0, 6.2], "bonds_at_the_saddle": "C–H 1.77 Å", "log10_prefactor": 14.4}, {"step": "CH3CCH2* → CH3CCH* + H*", "times": "2", "rev-vdW-DF2": [-0.35, 0.51, 8.5, 9.3, 9.8], "r²SCAN+rVV10": [-0.25, 0.56, 8.0, 8.9, 9.5], "optB88-vdW": [-0.43, 0.48, 8.8, 9.5, 10.0], "RPBE": [-0.31, 0.57, 7.9, 8.8, 9.4], "bonds_at_the_saddle": "C–H 1.76 Å", "log10_prefactor": 13.8}, {"step": "CH3CCH* → CH2CCH* + H*", "times": "2", "rev-vdW-DF2": [-0.24, 1.13, 2.1, 4.0, 5.3], "r²SCAN+rVV10": [-0.4, 1.07, 2.7, 4.5, 5.7], "optB88-vdW": [-0.27, 1.18, 1.6, 3.6, 4.9], "RPBE": [-0.11, 1.27, 0.6, 2.7, 4.2], "bonds_at_the_saddle": "C–H 1.56 Å", "log10_prefactor": 13.9}, {"step": "2 H* → H2*", "times": "7", "rev-vdW-DF2": [1.0, 1.2, 0.7, 2.9, 4.5], "r²SCAN+rVV10": [1.13, 1.35, -0.9, 1.6, 3.4], "optB88-vdW": [1.07, 1.28, -0.2, 2.2, 3.9], "RPBE": [0.84, 1.16, 1.1, 3.3, 4.8], "bonds_at_the_saddle": "H–H 0.83 Å", "log10_prefactor": 13.5}, {"step": "H2* → H2(g)", "times": "7", "rev-vdW-DF2": [0.04, 0.04, 11.3, 11.2, 11.1], "r²SCAN+rVV10": [0.03, 0.03, 11.4, 11.3, 11.2], "optB88-vdW": [0.05, 0.05, 11.2, 11.1, 11.0], "RPBE": [0.0, 0.0, 11.7, 11.5, 11.4], "log10_prefactor": 11.5}]}, "by_thermodynamics": {"about": "Each reactant's most favourable overall reaction by itself or with the film, whatever its rate, among the calculated solids and this network's gases, by rev-vdW-DF2's free energy at 300 °C.", "Ni(iPr-dad)2": {"reaction": "23/2 NiAl(s) + Ni(iPr-dad)2(g) → 5/2 Ni5Al3(s) + 4 AlN(s) + 8 C(s) + 8 CH4(g)", "electronic energy, and free energy at 200, 300 and 400 °C with each gas at 1 bar, in eV": {"rev-vdW-DF2": [-13.18, -17.74, -18.55, -19.34], "r²SCAN+rVV10": [-13.68, -18.25, -19.06, -19.84], "optB88-vdW": [-14.22, -18.79, -19.6, -20.38], "RPBE": [-11.98, -16.54, -17.35, -18.14]}, "agreement": "The functionals agree on the sign at 300 °C, where they differ by up to 2.25 eV, or 12% of its mean size."}, "Al(C2H5)3": {"reaction": "2 NiAl(s) + Al(C2H5)3(g) → Ni2Al3(s) + 9/4 C(s) + 15/4 CH4(g)", "electronic energy, and free energy at 200, 300 and 400 °C with each gas at 1 bar, in eV": {"rev-vdW-DF2": [-2.68, -4.12, -4.39, -4.65], "r²SCAN+rVV10": [-2.75, -4.18, -4.45, -4.71], "optB88-vdW": [-2.64, -4.08, -4.34, -4.6], "RPBE": [-2.52, -3.95, -4.22, -4.48]}, "agreement": "The functionals agree on the sign at 300 °C, where they differ by up to 0.23 eV, or 5% of its mean size."}}, "decomposition_in_the_gas": {"method": "Single points in Gaussian bases in our DFT code, on PBE0-D3(BJ) structures, for the single steps that a search with the learned potential OrbMol-v2 found likeliest. Saddles have transition-state theory's rates, and bonds that break without one a ceiling, from rejoining at every collision. The rates are for 10 Pa of the vapour in 100 Pa of N2, and are forward ones alone, so less is lost where the products rejoin. Surfaces, chains and routes of several steps aren't counted, and can be far faster. Against 5 measured rates of silanes' and aluminium alkyls' eliminations at high pressure, the rates were off by a mean factor of 18.1 in ωB97M-V, 19.8 in PBE0-D3(BJ) and 86.0 in r²SCAN-D4. As free-energy barriers, in ωB97M-V, 8 differences between them of over 0.2 eV (0.68 on average) were 29% off, and 100% had the right sign. So ωB97M-V missed our pass mark (tenfold, with differences under 50% off and 85% right in sign). No transition metal's rate was checked, nor the slowing at low pressure. These rates aren't in the simulation.", "Ni(iPr-dad)2": {"fastest_at_400_°C": "Ni(iPr-dad)2 → Ni(iPr-dad) + iPr-dad", "doubts": ["Some of these results are doubtful; see the notes after them."], "log10 of a ceiling on the calculated channels' forward rate per second at 200, 300 and 400 °C": {"ωB97M-V": [-4.8, -0.2, 3.0], "PBE0-D3(BJ)": [-4.6, -0.4, 2.6], "r²SCAN-D4": [-3.1, 0.8, 3.5], "ωB97M(2)": [-3.0, 1.3, 4.3]}, "notes_on_the_results": {"doubts": ["The fastest channel, Ni(iPr-dad)2 → Ni(iPr-dad) + iPr-dad, needs a change of spin, so its real rate may be lower by many powers of ten."]}}, "Al(C2H5)3": {"fastest_at_400_°C": "Al(C2H5)3 → AlH(C2H5)2 + C2H4", "log10 of the calculated channels' forward rate per second at 200, 300 and 400 °C": {"ωB97M-V": [-1.5, 1.0, 2.8], "PBE0-D3(BJ)": [-0.8, 1.6, 3.3], "r²SCAN-D4": [0.5, 2.6, 4.2], "ωB97M(2)": [-2.0, 0.6, 2.4], "CCSD(T)": [-1.8, 0.8, 2.6]}}}}, "simulated_growth": {"about": "Simulated every 25 °C. Growth is the metal's atoms a nm² in the last cycle, and counts from 0.15. It's unlimited, as in chemical vapour deposition, if it's over 30 or if a dose of the precursor by itself still deposits over a quarter as much after 200 to 1,900 s of it, on the shared steps, which lack any traps or routes that this cycle's add. That deposit may then still be changing, by tenfold or more. What one reactant deposits otherwise is named at about that share, and etching is a net loss of the metal. Such rates assume an endless supply of gas. Self-limited growth needn't be saturated, since the cycle may clear the residues that stop a reactant by itself. A window is where growth is self-limited, the metal's share of the deposit is within 9 at.% of the film's, the precursor doesn't go on depositing with its residues, and no foreign solid is named. One is named only if it's favoured at the end of every dose (in unlimited growth, of the precursor's), among the elements and the incomplete set of compounds, nearly all binary, that were calculated. The face also has to hold over one atom a nm² of each of its foreign elements, even if only in whole ligands, so a solid may be favoured within a window too. Of several, the one that gains most for each of its atoms is named, though another may be more stable. All four functionals put every checked deposition from a halide, a carbonyl or RuO4 too far uphill, by about half of its enthalpy's mean size, so a lack of growth, or etching, may be false even where they agree.", "doubt": "The precursor's carbon has no sink in the model's main runs, so any that stays shuts the face, and limits the growth by assumption. A lack of deposition by the precursor alone, or a window's upper end, is therefore no sign that it's stable. In the other limit, if its carbon can also become graphite with no barrier, which may be too easy, the precursor alone still stops up to 650 °C in rev-vdW-DF2. Other residues, or fragments that don't reach bare C, can still shut the face, so that is no sign of stability either.", "rev-vdW-DF2": {"outcomes": {"50 °C": "no growth of NiAl, with solid C favoured", "75 to 175 °C": "no growth of NiAl, with solid C favoured; the co-reactant by itself, from the clean face, goes on depositing its own metal", "200 to 300 °C": "the cycles deposit an excess of the co-reactant's metal, with solid C favoured; the co-reactant by itself, from the clean face, goes on depositing its own metal", "325 to 525 °C": "the cycles deposit an excess of the co-reactant's metal, with solid AlN favoured; the co-reactant by itself, from the clean face, goes on depositing its own metal", "550 to 650 °C": "the cycles deposit an excess of the co-reactant's metal, with solid C favoured; the co-reactant by itself, from the clean face, goes on depositing its own metal"}, "°C": [100, 150, 200, 250, 300, 350, 400], "Ni in a cycle": [0.019, 0, 0, 0, 0, 0, 0], "Al in a cycle": [0.019, 0.011, 1.1, 23, 260, 1600, 5900], "Ni from the precursor alone, with no sink for its carbon": [0, 0, 0, 0, 0, 0, 0], "Ni from the precursor alone, if its residues can form solids, and its carbon graphite, with no barrier": [0, 0, 0, 0, 0, 0, 0], "atoms from Al(C2H5)3 alone, in one dose after a long exposure of the clean face": [5.7, 120, 1200, 700, 770, 3200, 10000], "still_changing_in_the_last_cycle": "325 to 450 °C", "earlier_cycles_that_did_grow_where_the_last_doesn't,_if_ten_or_more": {"125 °C": 14}, "C left in broken ligands by its first dose": [15, 12, 12, 12, 12, 12, 12], "at_175_°C_where_the_cycles_give_no_growth": {"left_on_each_nm2": {"Al*": 12, "Al(C2H5)*": 4.7, "CH2C(CH2)N*": 1.8, "CHCHN*": 1.8}, "most_limiting_step": "Ni(iPr-dad)2* → Ni(iPr-dad)* + iPr-dad*, in the dose and purge of Ni(iPr-dad)2. Its barrier on the bare face is 0.09 eV. Made ten times faster both ways, it raises the growth a few cycles later from 0.0011 to 0.0073, the most of 12 tried that pile up no residue. Over the last 20 of 200 more cycles the mean growth is 0.0068 with that haste, and 0.001 without."}}, "r²SCAN+rVV10": {"outcomes": {"50 to 75 °C": "no growth of NiAl, with solid C favoured", "100 to 200 °C": "no growth of NiAl, with solid C favoured; the co-reactant by itself, from the clean face, goes on depositing its own metal", "225 to 275 °C": "the cycles deposit an excess of the co-reactant's metal, with solid C favoured; the co-reactant by itself, from the clean face, goes on depositing its own metal", "300 to 575 °C": "the cycles deposit an excess of the co-reactant's metal, with solid AlN favoured; the co-reactant by itself, from the clean face, goes on depositing its own metal", "600 to 625 °C": "the cycles deposit an excess of the co-reactant's metal, off the film's composition, with solid AlN favoured; the co-reactant by itself, from the clean face, goes on depositing its own metal", "650 °C": "the cycles deposit an excess of the co-reactant's metal, off the film's composition, with solid C favoured; the co-reactant by itself, from the clean face, goes on depositing its own metal"}, "°C": [100, 150, 200, 250, 300, 350, 400], "Ni in a cycle": [0, 0, 0, 0, 0, 0, 0], "Al in a cycle": [0, 0.008, 0.3, 6.0, 120, 200, 1200], "Ni from the precursor alone, with no sink for its carbon": [0, 0, 0, 0, 0, 0, 0], "Ni from the precursor alone, if its residues can form solids, and its carbon graphite, with no barrier": [0, 0, 0, 0, 0, 0, 0], "atoms from Al(C2H5)3 alone, in one dose after a long exposure of the clean face": [0.73, 24, 380, 3400, 16000, 41000, 85000], "still_changing_in_the_last_cycle": "100, 150, 300 to 475 and 525 to 550 °C", "C left in broken ligands by its first dose": [15, 13, 12, 12, 12, 12, 12], "at_200_°C_where_the_cycles_give_no_growth": {"left_on_each_nm2": {"Al*": 9.5, "Al(C2H5)*": 4.7, "CH2C(CH2)N*": 1.8, "CHCHN*": 1.8}, "most_limiting_step": "Ni(iPr-dad)2* → Ni(iPr-dad)* + iPr-dad*, in the dose and purge of Ni(iPr-dad)2. Its barrier on the bare face is 0.21 eV. Made ten times faster both ways, it raises the growth a few cycles later from 0.00088 to 0.0064, the most of 13 tried that pile up no residue. Over the last 20 of 200 more cycles the mean growth is 0.0056 with that haste, and 0.00088 without."}}, "optB88-vdW": {"outcomes": {"50 to 75 °C": "no growth of NiAl, with solid C favoured", "100 to 175 °C": "no growth of NiAl, with solid C favoured; the co-reactant by itself, from the clean face, goes on depositing its own metal", "200 to 225 °C": "no growth of NiAl, with solid AlN favoured; the co-reactant by itself, from the clean face, goes on depositing its own metal", "250 to 475 °C": "the cycles deposit an excess of the co-reactant's metal, with solid AlN favoured; the co-reactant by itself, from the clean face, goes on depositing its own metal", "500 to 650 °C": "the cycles deposit an excess of the co-reactant's metal, with solid C favoured; the co-reactant by itself, from the clean face, goes on depositing its own metal"}, "°C": [100, 150, 200, 250, 300, 350, 400], "Ni in a cycle": [0, 0, 0, 0, 0, 0, 0], "Al in a cycle": [0, 0.0072, 0.024, 2.1, 72, 470, 1000], "Ni from the precursor alone, with no sink for its carbon": [0, 0, 0, 0, 0, 0, 0], "Ni from the precursor alone, if its residues can form solids, and its carbon graphite, with no barrier": [0, 0, 0, 0, 0, 0, 0], "atoms from Al(C2H5)3 alone, in one dose after a long exposure of the clean face": [0.73, 22, 250, 180, 220, 840, 2600], "still_changing_in_the_last_cycle": "150, 200, 275 to 425, 475 and 525 °C", "C left in broken ligands by its first dose": [14, 12, 12, 12, 12, 12, 12], "at_225_°C_where_the_cycles_give_no_growth": {"left_on_each_nm2": {"Al*": 11, "Al(C2H5)*": 4.7, "CH2C(CH2)N*": 1.8, "CHCHN*": 1.8}, "most_limiting_step": "Ni(iPr-dad)2* → Ni(iPr-dad)* + iPr-dad*, in the dose and purge of Ni(iPr-dad)2. Its barrier on the bare face is 0.11 eV. Made ten times faster both ways, it raises the growth a few cycles later from 0.0012 to 0.0081, the most of 18 tried that pile up no residue. Over the last 20 of 200 more cycles the mean growth is 0.0081 with that haste, and 0.0012 without."}}, "RPBE": {"outcomes": {"50 to 100 °C": "no growth of NiAl", "125 °C": "no growth of NiAl; the co-reactant by itself, from the clean face, goes on depositing its own metal", "150 °C": "no growth of NiAl", "175 °C": "no growth of NiAl, with solid Al4C3 favoured", "200 °C": "no growth of NiAl, with solid Al4C3 favoured; the co-reactant by itself, from the clean face, goes on depositing its own metal", "225 °C": "the cycles deposit an excess of the co-reactant's metal, with solid Al4C3 favoured; the co-reactant by itself, from the clean face, goes on depositing its own metal", "250 to 650 °C": "the cycles deposit an excess of the co-reactant's metal, with solid C favoured; the co-reactant by itself, from the clean face, goes on depositing its own metal"}, "°C": [100, 150, 200, 250, 300, 350, 400], "Ni in a cycle": [0, 0, 0, 0, 0, 0, 0], "Al in a cycle": [0.15, 0.41, 0.5, 6.7, 12, 14, 17], "Ni from the precursor alone, with no sink for its carbon": [0, 0, 0, 0, 0, 0, 0], "Ni from the precursor alone, if its residues can form solids, and its carbon graphite, with no barrier": [0, 0, 0, 0, 0, 0, 0], "atoms from Al(C2H5)3 alone, in one dose after a long exposure of the clean face": [0.1, 0.02, 0.48, 6.7, 12, 14, 17], "still_changing_in_the_last_cycle": "75 to 150 °C", "C left in broken ligands by its first dose": [0, 0, 0, 0, 0, 0, 0], "at_200_°C_where_the_cycles_give_no_growth": {"left_on_each_nm2": {"Al*": 10, "Al(C2H5)*": 4.7, "C2H2*": 3.0, "H*": 0.088}, "most_limiting_step": "The face is still slowly filling with C, of which the doses remove less than they bring."}}, "rev-vdW-DF2, if every adsorbate crowds every other": {"50 to 75 °C": "no growth of NiAl", "100 to 175 °C": "no growth of NiAl, with solid C favoured", "200 °C": "no growth of NiAl, with solid C favoured; the co-reactant by itself, from the clean face, goes on depositing its own metal", "225 to 250 °C": "no growth of NiAl, with solid AlN favoured; the co-reactant by itself, from the clean face, goes on depositing its own metal", "275 °C": "no growth of NiAl, with solid C favoured; the co-reactant by itself, from the clean face, goes on depositing its own metal", "300 to 325 °C": "no growth of NiAl, with solid AlN favoured; the co-reactant by itself, from the clean face, goes on depositing its own metal", "350 to 550 °C": "the cycles deposit an excess of the co-reactant's metal, with solid AlN favoured; the co-reactant by itself, from the clean face, goes on depositing its own metal", "575 to 600 °C": "the cycles deposit an excess of the co-reactant's metal, off the film's composition, with solid AlN favoured; the co-reactant by itself, from the clean face, goes on depositing its own metal", "625 to 650 °C": "the cycles deposit an excess of the co-reactant's metal, off the film's composition, with solid C favoured; the co-reactant by itself, from the clean face, goes on depositing its own metal"}}, "one_simulated_cycle": {"about": "Cycle 100 of rev-vdW-DF2's simulation at 400 °C, on each nm². Only the largest amounts are given.", "doses": [{"dose": "Ni(iPr-dad)2", "gases_given_off_less_taken_up": {"C2H4(g)": 0.096, "H2(g)": 0.067, "C2H2(g)": 0.0084}, "left_after_its_purge": {"Al*": 10, "CH2C(CH2)N*": 2.1, "Al(C2H5)*": 1.9, "N*": 1.8, "CH2CCH*": 0.78, "CHCHN*": 0.37}, "change_in_solids": {"Al(s)": 0.15}}, {"dose": "Al(C2H5)3", "gases_given_off_less_taken_up": {"C2H4(g)": 18000, "H2(g)": 8900, "Al(C2H5)3(g)": -5900, "C2H2(g)": 11, "C2H6(g)": 9.7, "CH3CCH(g)": 0.079}, "left_after_its_purge": {"Al*": 11, "CH2C(CH2)N*": 2.1, "Al(C2H5)*": 2.0, "N*": 1.8, "CHCHN*": 0.37}, "change_in_solids": {"Al(s)": 5900}}], "atoms_still_piling_up_in_each_cycle": {"N": 0.01}}, "simulated_window_up_to_400_°C": {"rev-vdW-DF2": "none", "r²SCAN+rVV10": "none", "optB88-vdW": "none", "RPBE": "none", "agreement": "No functional has one.", "rev-vdW-DF2, if every adsorbate crowds every other": "none"}}